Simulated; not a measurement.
{"material": "amorphous Zr₉₁Hf₉ oxide", "nominal_atomic_percent": {"Hf": 3.0, "O": 66.67, "Zr": 30.33}, "how_its_cells_were_made": "The learned potential PET-MAD-S 1.6 cooled 6 melts of about 99 atoms (starting temperature 3600 to 4200 K) at 78 to 280 K/ps, with its pressure corrected to DFT's, to 45% of their starting temperature, and then to 300 K in a few ps. VASP, in r²SCAN+rVV10 without spin, then relaxed each glass's atoms and volume at 0 K. Springs kept the hot anions from pairing. So fast a quench leaves more disorder than a real glass has, and the composition may really crystallise or unmix.", "cell": "Number 1 of 6. One cell's values scatter about the glass's.", "atoms_in_the_cell": {"Hf": 3, "O": 66, "Zr": 30}, "structure": {"method": "A learned potential's quench, last relaxed in r²SCAN+rVV10 by our DFT code.", "cubic_cell_side_angstrom": 10.538, "positions_angstrom": {"Hf": [[5.79, 10.0, 4.17], [3.33, 8.62, 6.56], [2.62, 9.75, 9.58]], "O": [[4.38, 4.05, 1.89], [10.0, 6.43, 3.74], [4.62, 0.52, 2.74], [4.39, 0.67, 5.42], [6.19, 8.3, 0.01], [10.54, 2.95, 3.9], [10.04, 10.32, 3.7], [7.96, 5.97, 5.95], [1.12, 8.29, 9.34], [8.09, 3.1, 0.17], [5.99, 1.88, 0.99], [5.12, 4.67, 5.74], [4.78, 5.91, 8.93], [7.51, 10.38, 2.93], [10.39, 4.73, 5.77], [7.9, 7.02, 8.83], [4.18, 6.77, 1.14], [4.17, 8.82, 4.67], [9.93, 6.76, 10.43], [7.01, 0.66, 5.3], [3.27, 3.19, 6.96], [2.34, 5.23, 5.36], [9.93, 1.42, 1.74], [2.7, 1.22, 9.58], [2.4, 3.43, 0.36], [1.48, 1.1, 5.33], [8.24, 2.98, 2.95], [9.8, 4.75, 1.45], [0.35, 10.43, 10.33], [10.36, 6.94, 7.25], [2.43, 9.15, 0.99], [9.34, 0.77, 6.04], [6.62, 5.22, 0.67], [2.42, 6.9, 7.27], [4.96, 7.11, 6.62], [6.19, 2.03, 7.39], [2.01, 9.99, 7.5], [4.8, 6.46, 3.53], [0.23, 2.59, 10.11], [9.39, 9.51, 7.98], [7.02, 8.22, 4.56], [5.49, 8.79, 2.36], [7.51, 4.32, 8.51], [1.61, 8.52, 5.48], [2.13, 6.9, 3.24], [2.09, 9.77, 3.34], [4.49, 10.52, 0.09], [8.46, 9.97, 0.44], [4.1, 8.84, 8.51], [2.43, 4.84, 8.74], [1.59, 4.62, 2.57], [9.62, 8.44, 5.37], [8.28, 3.19, 5.51], [7.11, 5.34, 3.38], [3.12, 2.99, 4.28], [10.43, 8.43, 1.86], [6.86, 9.03, 7.37], [8.03, 7.54, 1.91], [7.06, 0.68, 9.47], [10.08, 4.82, 8.82], [0.55, 2.77, 7.31], [1.85, 6.07, 0.3], [2.11, 1.51, 2.02], [8.77, 1.97, 8.3], [5.79, 2.8, 3.89], [4.61, 3.23, 9.78]], "Zr": [[9.13, 3.73, 7.31], [0.64, 3.09, 1.58], [8.84, 8.61, 3.39], [0.5, 6.39, 1.79], [6.49, 3.51, 2.17], [1.88, 2.85, 8.87], [3.31, 4.98, 3.47], [6.5, 2.67, 9.34], [6.33, 10.18, 0.9], [5.82, 7.7, 8.73], [5.11, 2.56, 5.74], [6.2, 6.84, 1.87], [0.75, 6.7, 5.39], [3.75, 5.31, 7.17], [0.41, 10.08, 6.17], [6.16, 6.36, 5.09], [9.7, 8.75, 9.95], [3.0, 0.92, 3.93], [1.36, 3.21, 5.5], [0.74, 10.29, 1.91], [9.17, 1.33, 10.31], [8.98, 4.54, 4.13], [8.71, 1.35, 4.1], [3.73, 5.11, 0.07], [8.51, 5.2, 10.16], [0.99, 6.34, 8.91], [7.67, 0.45, 7.3], [8.5, 7.72, 6.95], [3.43, 8.32, 2.6], [3.87, 1.83, 0.76]]}}, "density": {"method": "The volume that VASP's r²SCAN+rVV10 gave after the learned potential's quench.", "known_error": "It was 4% from the measured density (root mean square) in 45 oxide glasses and dense films.", "g_per_cm3": 6.14}, "thermal_conductivity": {"method": "Calculated by the harmonic theory of Allen and Feldman, in r²SCAN+rVV10 without spin, by our plane-wave PAW DFT code. That relaxed the cell's atoms again at its volume, to 0.003 eV/Å, and found its force constants by perturbation theory, at 500 eV and Γ. They were interpolated to 4×4×4 wavevectors, with the long-ranged forces of the Born charges. A mode's diffusivity sums its couplings to the others by the heat flux, and we gave that sum's delta function a Gaussian's standard deviation of 1.2 meV, which is four spacings of the lower half of the modes. The modes have Bose–Einstein statistics, and the structure is frozen at every temperature. Anharmonicity, the long free paths of sound waves, any electrons' heat and a film's interfaces are left out.", "known_error": "It usually reads low, and it failed its check on films. For about 55 bulk oxide glasses at room temperature, it gave a median 0.8 of the measured value, and 0.65 to 1.1 for eight in ten. About a quarter of those were measured as diffusivities, which we multiplied by our own heat capacities. For 19 oxide and nitride films the median was 0.8 too, but that range was 0.5 to 1.6, and it predicted the changes between one laboratory's films no better than assuming none. In–Zn and In–Ga–Zn oxides read 0.45 to 0.75, and no oxide of Hf or Zr could be checked. Other temperatures are nearly unchecked, and the cold values can be much lower still, as Si₃N₄'s was at 100 K.", "cautions": ["Some of these results are doubtful; see the notes after them."], "at_300_k_w_per_m_k": 1.09, "along_x_y_and_z_at_300_k_w_per_m_k": [1.08, 1.11, 1.08], "by_temperature_w_per_m_k": {"100 K": 0.503, "150 K": 0.733, "200 K": 0.897, "250 K": 1.01, "300 K": 1.09, "400 K": 1.19, "500 K": 1.24, "600 K": 1.27}, "notes_on_the_results": {"cautions": ["In this cell, the Bragg reflections are near or over our limit for a glass, so there may be some crystalline order."]}}, "dielectric_response": {"method": "Perturbation theory in r²SCAN+rVV10 by our DFT code, on a shifted 2×2×2 mesh, with the ions' part from the harmonic modes at Γ. One soft mode can dominate that part in a cell.", "known_error": "These weren't themselves checked against measurements. In 356 oxide cells both constants were a median 2% above those of a method in VASP, whose static constant erred by about 25% against measured oxides. That one was 1.6 to 1.8 times too high for five of nine films with much La or Zr, and only 0.4 to 0.6 of the four highest measured constants, those of Nb₂O₅, SrTa₂O₆, LaLuO₃ and a bismuth borate.", "electronic_dielectric_constant": 4.93, "static_dielectric_constant": 29.7, "mean_born_charges_e": {"Hf": 5.17, "O": -2.62, "Zr": 5.25}}, "notes_on_the_results": {"remarks": ["1 of the 6 melts showed Bragg peaks at first, and ended amorphous only when cooled again, faster."]}, "run_times": ["r²SCAN+rVV10 relaxation, perturbation theory with a field and Allen–Feldman sums in our DFT code (99 atoms): 604 s on 16 vCPUs (AMD EPYC)."]}